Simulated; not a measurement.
{"material": "amorphous SiO₂/largely crystalline HfO₂ with an oxide layer of 50% Ho and 50% Lu", "family": "dipole layers between amorphous silica and largely crystalline hafnia", "design": {"dopant": "Lu", "codopant": "Ho", "share": 50}, "added_cations_1e14_per_cm2": {"Ho": 3.63, "Lu": 3.63}, "method": "Learned potentials made this structure. NEP89 quenched the two films, and PET-MAD relaxed them, and then, with every mass set to 25 u, melted the middle of the stack at 5000 K, held it at 3200 K for 4.5 ps, cooled it to 1400 K in 9 ps and then to 100 K, and relaxed it. r²SCAN in our DFT code at 500 eV (PAW, Γ point, dipole correction) then relaxed it for up to 12 steps, towards 0.12 eV/Å. Atoms tagged 0 stayed where the potentials put them, and those tagged 2 moved as one body. The undoped stacks' and crystalline oxides' values were calculated beforehand in our DFT code, with the same PAW files. A threshold shift is the vacuum step of a blank, which is the same stack with a layer of HfO₂, less this stack's. The learned potential is poor for open 4f shells, so it melted Y in place of Ho, and only the DFT relaxation tells the two apart. There Ho is trivalent, with its 4f electrons held in the core, so their levels are left out of the gap.", "check_against_measurements": "This method missed its check: for six elements, differences between mean shifts were 0.32 V off, where 0.25 was allowed and predicting no change gives 0.44. That supports a large change's direction, and not its size. The other quantities are unchecked. No measured shift was compared for Ho. No measured shift was compared for Lu.", "limits": "There is no silicon channel, gate metal or fixed charge, and the layer was put at the interface by hand. The potentials have no explicit long-range electrostatics. PET-MAD's energies favour large dipoles more than r²SCAN's do, so it probably exaggerates differences between layers. The slab's free faces can set its gap. The melt's height is fixed by an assumed volume for each oxide, which the added thickness mostly repeats.", "note": "This is one small glass. Its step scatters from glass to glass by 0.6 to 1.2 V, depending on the layer, so only the mean of many is a prediction. A state's shares are as our DFT code divides it among the atoms, and another division would give other shares.", "caution": "Some of these results are doubtful; see the notes after them.", "zero_of_the_shifts": "The blank only adds HfO₂ to HfO₂, which should shift nothing, yet its vacuum step lies 0.26 ± 0.05 V from that of the stack with no layer, for an unknown cause. So the zero of these shifts is unsure by about that much, and those from the blank were mostly more negative than the measured ones. This layer's mean shift is negative from the blank and positive from the stack with no layer, so the calculation doesn't show which way it moves a threshold.", "threshold_shift_of_all_cells_V": {"mean": -0.219, "standard_error": 0.072, "cells": 128, "mean_from_the_stack_with_no_layer": 0.046}, "r2SCAN": {"vacuum_step_hafnia_less_silica_eV": -1.639, "slab_gap_eV": 4.039, "highest_filled_state_shares": {"Si": 0.02, "O": 0.95, "Hf": 0.0, "Ho": 0.03, "Lu": 0.0}, "lowest_empty_state_shares": {"Si": 0.0, "O": 0.41, "Hf": 0.57, "Ho": 0.01, "Lu": 0.01}, "threshold_shift_V": -0.335, "largest_force_left_eV_per_angstrom": 0.109, "dopants": {"Ho": {"effective_coordination_number": 5.59, "oxygen_bond_angstrom": 2.264, "share_of_its_oxygens_on_Si": 0.42, "share_of_its_oxygens_on_Hf": 0.58}, "Lu": {"effective_coordination_number": 5.44, "oxygen_bond_angstrom": 2.197, "share_of_its_oxygens_on_Si": 0.32, "share_of_its_oxygens_on_Hf": 0.63}}, "Si_O_Si_bridges": 42, "oxygens_on_one_Si": 12, "O_O_bonds": 0}, "structure_from_the_learned_potentials": {"cell_angstrom": [10.5, 10.5, 29.0], "elements": "Si Si O O O Si O Si Si O O Si O O Si O O O O O O Si O O Si Si Si Si O O O Si O O O O Si O Si O O O O O Si O O O Si O O Si O Si O O Si O O O Si O Si O O O O O Si O Si O O O O Hf O Hf O Hf O O Hf O Hf Hf O O Hf O O O Hf O Hf O Hf O O O Hf O Hf O Hf Hf O Hf O O O O O O O O O O O O Hf O O O O Hf Hf O O Hf O O O Hf Hf Hf O Hf O O Hf O O O Ho Ho O O O Lu Ho O O O Lu O O Lu O O Lu O O Ho", "tags": "01101100010001111011011010111101100111011111110010010011101000001100010021211111222212222112121221111122111221211121212122121212122221222111221111111111111111111111", "positions_angstrom": [[5.265, 9.789, 6.293], [7.576, 5.743, 9.329], [8.348, 2.981, 13.336], [4.364, 3.748, 6.698], [8.546, 5.019, 10.39], [10.486, 6.163, 12.525], [2.082, 4.79, 7.349], [4.171, 7.804, 8.307], [0.012, 1.104, 7.02], [4.59, 10.321, 11.663], [4.382, 6.175, 8.026], [0.307, 8.926, 6.029], [2.952, 1.602, 7.503], [7.493, 9.99, 18.025], [8.193, 7.711, 11.115], [9.047, 1.254, 15.364], [5.726, 7.536, 13.945], [5.263, 8.869, 7.671], [9.6, 2.714, 10.904], [8.399, 0.733, 12.156], [6.665, 4.502, 8.819], [3.442, 9.712, 10.678], [1.769, 2.92, 9.266], [0.81, 10.486, 6.132], [7.616, 10.076, 12.969], [8.231, 9.89, 6.266], [1.746, 8.544, 12.835], [5.931, 5.961, 13.986], [0.317, 4.909, 11.53], [0.618, 9.298, 13.703], [0.596, 0.721, 8.518], [8.301, 2.309, 11.804], [0.381, 2.839, 14.27], [3.448, 6.298, 5.657], [4.139, 8.991, 5.367], [7.446, 8.903, 11.893], [4.763, 0.701, 13.019], [7.018, 2.659, 10.835], [2.056, 1.378, 8.836], [2.138, 9.428, 11.54], [9.2, 8.193, 9.904], [8.222, 9.523, 14.382], [6.982, 6.892, 10.341], [5.693, 4.888, 12.808], [9.928, 4.221, 10.382], [4.97, 2.283, 12.697], [1.498, 8.148, 5.238], [10.365, 4.466, 8.825], [9.342, 2.724, 14.669], [6.758, 9.815, 5.607], [2.825, 8.132, 7.448], [5.959, 3.344, 9.77], [8.307, 6.558, 8.118], [2.994, 7.885, 5.841], [3.946, 8.391, 9.821], [2.984, 0.462, 9.75], [4.578, 3.8, 12.29], [8.932, 0.849, 6.657], [1.111, 7.217, 12.149], [9.318, 9.075, 5.339], [3.603, 5.219, 6.918], [0.397, 2.699, 6.91], [4.455, 2.186, 7.305], [5.073, 0.924, 6.468], [4.726, 3.913, 10.672], [9.026, 6.875, 12.253], [5.297, 2.321, 8.704], [10.45, 8.149, 7.447], [1.056, 3.74, 8.018], [1.784, 8.444, 16.306], [9.045, 8.014, 8.276], [8.076, 9.159, 7.699], [2.104, 5.677, 23.703], [5.612, 1.831, 19.989], [9.1, 5.677, 23.699], [9.096, 8.558, 18.443], [3.736, 10.088, 17.943], [3.858, 6.027, 19.61], [0.344, 7.422, 18.246], [7.416, 0.765, 19.652], [9.093, 2.868, 23.759], [2.098, 0.427, 23.709], [0.351, 1.719, 23.337], [0.355, 0.465, 21.753], [5.554, 3.272, 18.601], [9.106, 9.556, 22.239], [9.104, 0.428, 23.71], [0.35, 3.192, 21.95], [3.852, 6.967, 23.335], [7.241, 2.081, 17.993], [2.165, 7.12, 19.799], [5.601, 8.117, 23.762], [7.331, 5.963, 19.581], [5.597, 0.427, 23.695], [2.104, 8.633, 18.325], [7.359, 0.46, 21.752], [2.102, 4.305, 22.231], [9.093, 4.609, 19.966], [0.457, 2.182, 17.996], [3.933, 4.619, 18.199], [1.885, 4.167, 14.482], [5.586, 9.815, 19.982], [9.097, 4.302, 22.233], [7.338, 5.713, 21.753], [0.361, 5.942, 19.659], [3.8, 0.726, 19.664], [0.27, 9.963, 18.025], [5.595, 4.307, 22.235], [2.104, 2.869, 23.759], [7.318, 7.418, 17.919], [2.102, 8.119, 23.761], [5.766, 9.048, 16.274], [2.1, 9.864, 20.04], [5.075, 5.453, 15.302], [7.356, 8.438, 21.95], [9.113, 1.844, 19.792], [5.597, 5.675, 23.713], [9.087, 9.823, 20.089], [3.84, 0.458, 21.747], [2.033, 4.584, 20.037], [5.602, 9.548, 22.232], [5.594, 2.867, 23.759], [0.483, 4.841, 17.892], [3.853, 8.434, 21.942], [9.016, 7.099, 19.858], [3.847, 1.718, 23.329], [2.105, 3.383, 18.275], [3.849, 3.181, 21.934], [5.669, 4.568, 20.138], [7.351, 6.966, 23.337], [0.355, 8.438, 21.94], [0.356, 5.714, 21.748], [7.344, 3.187, 21.94], [0.361, 0.811, 19.58], [0.354, 6.971, 23.331], [2.103, 9.555, 22.233], [3.856, 5.71, 21.751], [5.605, 8.624, 18.305], [5.644, 2.298, 15.95], [2.111, 1.909, 19.829], [7.347, 1.721, 23.331], [9.107, 8.117, 23.762], [2.449, 3.034, 16.102], [7.065, 4.667, 17.935], [10.431, 9.932, 15.507], [0.453, 6.568, 16.163], [9.333, 8.207, 16.318], [3.885, 2.148, 18.149], [0.191, 5.614, 14.055], [3.74, 1.387, 16.104], [7.033, 0.583, 16.056], [2.317, 5.753, 15.592], [5.616, 7.092, 19.777], [3.893, 7.492, 17.945], [7.376, 7.839, 15.434], [3.151, 4.106, 12.978], [6.249, 0.244, 13.608], [6.76, 4.183, 15.87], [8.858, 3.707, 15.895], [3.022, 8.111, 13.667], [9.16, 3.331, 18.16], [7.462, 5.803, 14.623], [3.714, 0.546, 14.212], [3.794, 7.473, 15.448]]}, "structure_after_r2SCAN": {"cell_angstrom": [10.5, 10.5, 29.0], "elements": "Si Si O O O Si O Si Si O O Si O O Si O O O O O O Si O O Si Si Si Si O O O Si O O O O Si O Si O O O O O Si O O O Si O O Si O Si O O Si O O O Si O Si O O O O O Si O Si O O O O Hf O Hf O Hf O O Hf O Hf Hf O O Hf O O O Hf O Hf O Hf O O O Hf O Hf O Hf Hf O Hf O O O O O O O O O O O O Hf O O O O Hf Hf O O Hf O O O Hf Hf Hf O Hf O O Hf O O O Ho Ho O O O Lu Ho O O O Lu O O Lu O O Lu O O Ho", "tags": "01101100010001111011011010111101100111011111110010010011101000001100010021211111222212222112121221111122111221211121212122121212122221222111221111111111111111111111", "positions_angstrom": [[5.265, 9.789, 6.293], [7.565, 5.745, 9.315], [8.293, 2.999, 13.229], [4.364, 3.748, 6.698], [8.526, 5.024, 10.383], [10.424, 6.196, 12.413], [2.082, 4.79, 7.349], [4.171, 7.804, 8.307], [0.012, 1.104, 7.02], [4.608, 10.299, 11.59], [4.382, 6.175, 8.026], [0.307, 8.926, 6.029], [2.952, 1.602, 7.503], [7.449, 10.067, 17.8], [8.137, 7.73, 11.071], [9.031, 1.3, 15.22], [5.639, 7.587, 13.789], [5.263, 8.869, 7.671], [9.567, 2.691, 10.815], [8.394, 0.734, 12.046], [6.665, 4.502, 8.819], [3.44, 9.708, 10.627], [1.769, 2.918, 9.266], [0.81, 10.486, 6.132], [7.566, 10.118, 12.857], [8.231, 9.89, 6.266], [1.648, 8.523, 12.666], [5.88, 6.018, 13.823], [0.267, 4.879, 11.516], [0.514, 9.265, 13.531], [0.596, 0.721, 8.518], [8.269, 2.308, 11.712], [0.351, 2.896, 14.079], [3.448, 6.298, 5.657], [4.139, 8.991, 5.367], [7.368, 8.924, 11.818], [4.721, 0.728, 12.905], [6.96, 2.663, 10.809], [2.056, 1.378, 8.836], [2.102, 9.48, 11.451], [9.176, 8.21, 9.897], [8.155, 9.592, 14.283], [6.942, 6.895, 10.301], [5.671, 4.879, 12.701], [9.896, 4.208, 10.353], [4.832, 2.313, 12.585], [1.498, 8.148, 5.238], [10.365, 4.466, 8.825], [9.333, 2.756, 14.521], [6.758, 9.815, 5.607], [2.825, 8.132, 7.448], [5.933, 3.364, 9.742], [8.307, 6.558, 8.118], [2.994, 7.885, 5.841], [3.936, 8.367, 9.817], [3.021, 0.472, 9.712], [4.512, 3.843, 12.179], [8.932, 0.849, 6.657], [0.998, 7.248, 11.898], [9.318, 9.075, 5.339], [3.603, 5.219, 6.918], [0.397, 2.699, 6.91], [4.455, 2.186, 7.305], [5.073, 0.924, 6.468], [4.669, 3.964, 10.572], [8.951, 6.892, 12.214], [5.297, 2.321, 8.704], [10.45, 8.149, 7.447], [1.056, 3.74, 8.018], [1.729, 8.5, 16.096], [9.045, 8.014, 8.276], [8.076, 9.159, 7.699], [2.044, 5.775, 23.448], [5.563, 1.93, 19.746], [9.04, 5.774, 23.444], [9.044, 8.643, 18.22], [3.655, 10.19, 17.696], [3.808, 6.114, 19.361], [0.293, 7.525, 18.052], [7.367, 0.865, 19.406], [9.033, 2.965, 23.504], [2.039, 0.524, 23.454], [0.291, 1.816, 23.082], [0.295, 0.562, 21.498], [5.494, 3.356, 18.348], [9.046, 9.654, 21.984], [9.045, 0.526, 23.456], [0.29, 3.289, 21.696], [3.792, 7.064, 23.08], [7.195, 2.161, 17.745], [2.12, 7.208, 19.566], [5.541, 8.214, 23.507], [7.268, 6.041, 19.32], [5.537, 0.524, 23.44], [2.049, 8.712, 18.105], [7.3, 0.557, 21.498], [2.043, 4.402, 21.976], [9.03, 4.706, 19.725], [0.403, 2.268, 17.77], [3.87, 4.705, 17.962], [1.841, 4.242, 14.331], [5.515, 9.913, 19.732], [9.037, 4.4, 21.978], [7.278, 5.811, 21.498], [0.3, 6.028, 19.42], [3.742, 0.824, 19.428], [0.214, 10.052, 17.772], [5.535, 4.404, 21.98], [2.044, 2.966, 23.505], [7.255, 7.497, 17.669], [2.042, 8.216, 23.506], [5.709, 9.158, 16.069], [2.038, 9.958, 19.798], [5.032, 5.506, 15.144], [7.296, 8.535, 21.695], [9.059, 1.939, 19.567], [5.537, 5.772, 23.458], [9.045, 9.921, 19.846], [3.78, 0.555, 21.493], [1.97, 4.677, 19.792], [5.542, 9.646, 21.977], [5.534, 2.964, 23.505], [0.416, 4.941, 17.651], [3.793, 8.531, 21.687], [8.939, 7.191, 19.619], [3.787, 1.815, 23.074], [2.049, 3.465, 18.041], [3.789, 3.279, 21.679], [5.616, 4.659, 19.88], [7.291, 7.064, 23.082], [0.295, 8.535, 21.685], [0.296, 5.812, 21.493], [7.284, 3.284, 21.685], [0.305, 0.9, 19.336], [0.295, 7.068, 23.076], [2.043, 9.652, 21.978], [3.796, 5.808, 21.496], [5.547, 8.71, 18.079], [5.562, 2.308, 15.754], [2.052, 2.005, 19.602], [7.287, 1.818, 23.076], [9.047, 8.214, 23.508], [2.393, 3.057, 15.901], [7.009, 4.745, 17.668], [10.379, 9.962, 15.324], [0.422, 6.643, 15.986], [9.3, 8.251, 16.12], [3.827, 2.242, 17.938], [0.184, 5.7, 13.948], [3.659, 1.366, 15.941], [6.991, 0.635, 15.854], [2.289, 5.785, 15.494], [5.568, 7.184, 19.538], [3.842, 7.581, 17.715], [7.317, 7.87, 15.308], [3.092, 4.218, 12.832], [6.233, 0.357, 13.489], [6.726, 4.178, 15.603], [8.848, 3.777, 15.704], [2.888, 7.999, 13.497], [9.106, 3.416, 17.938], [7.411, 5.87, 14.443], [3.66, 0.484, 14.068], [3.733, 7.481, 15.272]]}, "notes_on_the_results": {"known_limit": "Where our DFT code holds a lanthanide's 4f shell in the core, it uses pslibrary's PAW files with an added f projector. That projector was set by agreement with VASP, so a repeat in VASP isn't wholly independent. "}, "run_times": ["melt and quench of 2 cells with the learned potential PET-MAD, 64 runs (164 atoms): 3,390 to 8,119 s each on 4 vCPUs (AMD EPYC).", "r²SCAN relaxation in our DFT code, 128 runs (164 atoms): 139 to 1,400 s each on 16 vCPUs (AMD EPYC, Intel Xeon).", "HSE06 single point in our DFT code, 4 runs (164 atoms): 642 to 1,086 s each on 16 vCPUs (AMD EPYC, Intel Xeon)."]}